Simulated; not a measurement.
{"formula": "FeC6O2N6H8", "space_group": "C2/m", "property": "effective masses", "method": {"name": "r²SCAN+rVV10 without spin–orbit coupling or phonons, as the bare bands' conductivity masses, averaged over each edge's carriers at 300 K", "program": "The DFT code and BoltzTraP2 26.3.1", "known_error": "We have no test on magnets or on bands as narrow as its electrons' and holes', whose masses depend strongly on the functional, and whose real carriers often hop as small polarons."}, "notes": ["A carrier's mass is the harmonic mean over directions.", "The distance to the next band is the least at one k-point, among the states within 0.1 eV of the edge.", "The masses are averaged over magnetic domains.", "The moments are held in their order, which a real crystal may have lost at 300 K. Another order, even of nearly the same energy, can halve or double a heavy mass.", "Values are capped at 50 mₑ. A heavier mass is only rough, and the interpolation's noise can make it far too light.", "The remaining notes are on the crystal's structure and ground state.", "Without a U, the gap in r²SCAN+rVV10 of a compound with moments on an open d shell can be several times too narrow.", "r²SCAN+rVV10 can choose the wrong magnetic order, or give one to a crystal that really has none."], "caution": "Some of these results are doubtful; see the notes after them.", "structure": {"cell": {"a": 11.922, "b": 7.385, "c": 6.346, "beta": 120}, "sites": [["Fe", "2a", 0, 0, 0], ["C", "4i", 0.2325, 0, 0.8823], ["C", "8j", 0.0831, 0.3473, 0.353], ["O", "4i", 0.1869, 0, 0.0523], ["N", "4i", 0.3758, 0, 0.5308], ["N", "8j", 0.0518, 0.2045, 0.264], ["H", "4i", 0.148, 0, 0.7003], ["H", "4i", 0.259, 0, 0.2216], ["H", "8j", 0.2097, 0.3786, 0.0936]], "relaxed_in": "r²SCAN+rVV10", "starting_structure": "a measured one from the Crystallography Open Database"}, "values": {"electron_mass_mₑ": 25, "electron_masses_by_direction_mₑ": {"along b": 18, "normal to the ab plane": 20, "along a": "over 50"}, "electron_density_of_states_mass_mₑ": 12, "effective_density_of_conduction_states_at_300_K_per_cm3": 1.1e+21, "distance_to_the_next_conduction_band_of_its_spin_eV": 0.31, "hole_mass_mₑ": "over 50", "hole_masses_by_direction_mₑ": {"along b": "over 50", "at 2° from c": "over 50", "at 2° from the normal to the bc plane": "over 50"}, "hole_density_of_states_mass_mₑ": 24, "effective_density_of_valence_states_at_300_K_per_cm3": 2.9e+21, "distance_to_the_next_valence_band_of_its_spin_eV": 1.52}, "ground_state": {"method": "r²SCAN+rVV10", "program": "dft", "energy_above_hull_meV_per_atom": 306, "magnetic_order": "antiferromagnetic"}, "notes_on_the_results": {"notes": ["Electrons: 17.8 mₑ along b, 20.0 normal to the ab plane and 65 along a, with a harmonic mean of 24.7. Their density-of-states mass, with all bands and valleys, is 12.4 mₑ. At the edge's own wavevector, the next band of its spin lies 0.36 eV higher. Among the states within 0.1 eV of the edge, that vertical distance falls to about 0.31 eV.", "Holes: 150 mₑ along b, 210 at 2° from c and 2200 at 2° from the normal to the bc plane, with a harmonic mean of 250. Their density-of-states mass, with all bands and valleys, is 23.5 mₑ. At the edge's own wavevector, the next band of its spin lies 1.53 eV lower. Among the states within 0.1 eV of the edge, that vertical distance falls to about 1.52 eV.", "The gap of these bands, 1.12 eV, is well under HSE06's, 3.57, but HSE06 can overstate the gaps of such compounds, so either may be the nearer.", "The magnetic cell is twice as large as the crystal's primitive cell. That folds the bands, so the next band can be the same one, brought from another wavevector."]}, "run_times": {"this_property": ["r²SCAN+rVV10 single point with band energies, 4 runs (46 atoms, 90 k-points, spin-polarised): from 34 s (bands at 32 k-points) to 1.9 min (bands at 320 k-points) on 16 vCPUs (AMD EPYC), summing to 4.8 min.", "BoltzTraP2, band interpolation and Boltzmann transport (46 atoms, 6 bands, 61 irreducible k-points): 3 s on 4 vCPUs (AMD EPYC).", "Together these used 78 vCPU-minutes."]}}